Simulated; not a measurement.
{"formula": "Ta3TeI4Br3", "space_group": "P3m1", "property": "effective masses", "method": {"name": "r²SCAN+rVV10 without spin–orbit coupling or phonons, as the bare bands' conductivity masses, averaged over each edge's carriers at 300 K", "program": "The DFT code and BoltzTraP2 26.3.1", "known_error": "We have no test on bands as narrow as its holes', whose masses depend strongly on the functional, and whose real carriers often hop as small polarons, while in our tests the electrons' masses of 12 semiconductors were 8% off HSE06's."}, "notes": ["A carrier's mass is the harmonic mean over directions.", "The distance to the next band is the least at one k-point, among the states within 0.1 eV of the edge.", "Spin–orbit coupling on its heavy atoms can change the masses markedly.", "Coordinates of k are in the reciprocal axes of the conventional cell."], "caution": "Some of these results are doubtful; see the notes after them.", "structure": {"cell": {"a": 7.482, "c": 6.822}, "sites": [["Ta", "3d", 0.1301, 0.8699, 0], ["Te", "1a", 0, 0, 0.3099], ["I", "1b", "1/3", "2/3", 0.7748], ["I", "3d", 0.502, 0.498, 0.2242], ["Br", "3d", 0.8356, 0.1644, 0.7551]], "relaxed_in": "r²SCAN+rVV10", "starting_structure": "a calculated one, made by putting other elements into a structure from the Materials Project or the Crystallography Open Database and relaxing it with the learned potential PET-OMat"}, "values": {"electron_mass_mₑ": 2.0, "electron_masses_by_direction_mₑ": {"in the ab plane": 5.1, "along c": 0.92}, "electron_density_of_states_mass_mₑ": 6.4, "effective_density_of_conduction_states_at_300_K_per_cm3": 4e+20, "conduction_bottom_at": "Γ", "distance_to_the_next_conduction_band_eV": 0.91, "hole_mass_mₑ": 7.2, "hole_masses_by_direction_mₑ": {"in the ab plane": 7.8, "along c": 6.2}, "hole_density_of_states_mass_mₑ": 14, "effective_density_of_valence_states_at_300_K_per_cm3": 1.3e+21, "valence_top_at": "near k = (0.34, 0, 0.06)", "distance_to_the_next_valence_band_eV": 0.0}, "ground_state": {"method": "r²SCAN+rVV10", "program": "dft", "energy_above_hull_meV_per_atom": 0, "magnetic_order": "none"}, "notes_on_the_results": {"notes": ["The conduction band comes within 0.02 eV of its bottom at M too.", "The valence band comes within 0.02 eV of its top at M too.", "With spin–orbit coupling the conduction bottom is at a point near k = (0.25, 0, 0), so the electrons' masses may differ from these.", "The remaining notes are on the crystal's structure and ground state.", "At its size, the gap in r²SCAN+rVV10 is typically 20 to 40% too narrow, by our tests, and can be under half the real one."]}, "run_times": {"this_property": ["r²SCAN+rVV10 single point with band energies, 5 runs (11 atoms, 5×5×5 k-mesh): from 15 s (bands at 27 k-points) to 35 s (bands at 251 k-points) on 16 vCPUs, summing to 1.9 min.", "r²SCAN+rVV10 single point with band energies (11 atoms, 5×5×5 k-mesh, bands at 1 k-point): 11 s on 4 vCPUs (AMD EPYC).", "BoltzTraP2, band interpolation and Boltzmann transport (11 atoms, 3 bands, 412 irreducible k-points): 4 s on 4 vCPUs (Intel Xeon).", "Together these used 32 vCPU-minutes."]}}